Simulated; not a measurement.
{"material": "MnCoSi on 3C-SiC(001)", "family": "contacts to silicon carbide", "design": {"semiconductor": "3C-SiC", "face": "(001)", "contact": "MnCoSi"}, "name": "MnCoSi on 3C-SiC(001)", "semiconductor": "3C-SiC", "semiconductor_face": "(001)", "contact": "MnCoSi", "contact_structure": "relaxed from COD 1009071", "contact_space_group": "Pnma", "spin": "collinear, started from parallel moments", "terminating_element": null, "segregated_element": null, "method": "Periodic cells of alternating semiconductor and contact, each with two interfaces and its own orientation of the contact, which takes the strain. The learned potential PET-MAD chose each cell's endings and arrangement. Our DFT code then relaxed all but the semiconductor's middle in r²SCAN (PAW, 480 eV). That build's own runs of the bulk crystals set its energies and levels against tables of the crystals' lattices, energies of formation and HSE06 band edges. Those tables and the comparison with measurements were made beforehand, with older builds of our DFT code. A barrier joins r²SCAN's Fermi level to the bulk's HSE06 band edges through the electrostatic potential in that middle, with spin–orbit coupling in the valence edge. It and the interface energy are means of the cell's two interfaces. The interface energy is against the bulk semiconductor and the strained contact, whose strain energy is r²SCAN's, at the chemical potentials given, which are in the middle of any range that is left free, and against the pure element for any added atoms. What any stress in that crystal adds to their difference is taken out. The comparison with measurements doesn't test that strain energy. The interface energy with no reservoir has each cell at the potentials that favour it least, of those that the two crystals allow. A relaxation has settled once its forces are under 0.12 eV/Å and the next step promises under 0.03 eV, or once they are under 0.35 eV/Å and two steps have gained under 0.03 eV.", "check_against_measurements": {"summary": "This method failed its comparison with measurements on such contacts. Against 8 published barriers of cleanly laid or reacted contacts on bare 6H-SiC, it was 0.39 eV off (root mean square), and 0.18 eV too high on average. Seven more, on oxygen-covered 3C-SiC, were 0.71 eV too low. Over all 15, the difference between two contacts was 0.51 eV off, which is worse than the 0.41 eV of predicting none, and had the right sign in only 12 of 23 pairs that differ by 0.2 eV or more. Most compounds, and interface energies, are unchecked. The calculated gaps are 0.11 to 0.14 eV under the measured ones in Hara's thesis (Kyoto University). So these values are this method's, and aren't known to be a real contact's.", "properties": {}}, "notes": ["with one cell, the barrier is that of the arrangement found, and another search could give a different one", "manganese's chemical potential is against its body-centred cubic crystal with parallel spins, and not the real α-Mn", "every interface is clean and at 0 K; the search lets the outer 3 to 4 Å of each crystal mix, which for a reactive metal can take up most or all of the contact, as that may be only 11 Å thick", "the search is short and can miss the lowest arrangement, and the barriers have no image lowering or band bending", "the k-mesh is shifted to leave out the zone's centre, so states at a band's very edge aren't sampled; a negative barrier means that the Fermi level lies in the band, and its size is rough", "VASP supplied the band edges' small steps from the k-mesh to the true extrema, and the spin–orbit shift"], "electron_barrier_eV": 0.32, "hole_barrier_eV": 1.9, "hse06_band_gap_eV": 2.22, "interface_energy_J_per_m2": 2.69, "interface_energy_with_no_reservoir_J_per_m2": 3.2, "values_are": "means over the cells", "cells_without_a_result": 1, "barrier_standard_error_eV": 0.27, "barrier_standard_error_is": "from the 0.27 eV by which such a contact's cells usually scatter", "chemical_potentials_against_the_elements_eV": {"Si": -0.36, "C": -0.36, "Mn": -0.66, "Co": -0.66}, "cells": [{"contact_face": "(110)", "contact_strains_percent": [2.1, 0.5], "area_angstrom2": 47.4, "formula": "C45Co17Mn20Si68", "electron_barrier_eV": 0.32, "hole_barrier_eV": 1.9, "interface_energy_J_per_m2": 2.69, "rough_electron_barriers_at_the_semiconductors_upper_and_lower_faces_from_the_field_in_its_middle_eV": [0.55, 0.09], "k_mesh": [4, 4, 1], "largest_force_eV_per_angstrom": 0.278, "relaxation_settled": true, "thickest_mixed_layer_angstrom": 0.0, "contact_atoms": 55, "contact_atoms_over_3.6_angstrom_from_the_semiconductors": 38, "structure_from_the_learned_potential": {"lattice_angstrom": [[3.079, 6.157, 0.0], [-6.157, 3.079, 0.0], [-0.005, -3.036, 34.494]], "species": ["Mn", "Mn", "Co", "Si", "Si", "Co", "Mn", "Co", "Mn", "Si", "Si", "Co", "Mn", "Mn", "Mn", "Si", "Si", "Si", "Si", "Si", "C", "C", "C", "C", "C", "Si", "Si", "Si", "Si", "Si", "C", "C", "C", "C", "C", "Si", "Si", "Si", "Si", "Si", "C", "C", "C", "C", "C", "Si", "Si", "Si", "Si", "Si", "C", "C", "C", "C", "C", "Si", "Si", "Si", "Si", "Si", "C", "C", "C", "C", "C", "Si", "Si", "Si", "Si", "Si", "C", "C", "C", "C", "C", "Si", "Si", "Si", "Si", "Si", "C", "C", "C", "C", "C", "Si", "Si", "Si", "Si", "Si", "C", "C", "C", "C", "C", "Si", "Si", "Si", "Si", "Si", "C", "C", "C", "C", "C", "Si", "Si", "Si", "Si", "Si", "Mn", "Si", "Si", "Co", "Co", "Mn", "Mn", "Si", "Si", "Co", "Mn", "Mn", "Co", "Si", "Si", "Co", "Mn", "Mn", "Co", "Si", "Si", "Co", "Mn", "Mn", "Co", "Si", "Si", "Co", "Mn", "Mn", "Co", "Si", "Si", "Co", "Mn", "Mn", "Co", "Si", "Si", "Co"], "cartesian_positions_angstrom": [[-5.69, 3.676, -14.498], [-1.222, 5.198, -14.329], [-0.648, 7.886, -14.034], [0.934, 4.02, -13.919], [-3.291, 3.884, -13.768], [1.155, 6.196, -13.337], [-1.338, 2.679, -12.979], [-4.803, 5.291, -12.604], [-3.132, 7.601, -12.352], [-0.856, 6.547, -12.308], [-0.096, 0.649, -12.152], [-2.494, 4.962, -12.029], [-0.037, 4.38, -11.979], [-3.718, 2.631, -11.68], [-0.014, 2.742, -10.656], [-1.948, 1.588, -10.515], [-4.206, 4.67, -10.479], [1.644, 4.657, -10.409], [-1.916, 7.582, -10.316], [-1.498, 4.661, -10.186], [-4.562, 3.078, -9.39], [1.462, 6.213, -9.338], [-4.61, 6.162, -9.266], [-1.503, 3.061, -9.212], [-1.564, 6.177, -9.139], [-0.018, 0.055, -8.28], [-3.073, 3.049, -8.189], [0.004, 6.178, -8.147], [-3.114, 6.152, -8.121], [0.022, 3.064, -8.11], [-3.094, 7.744, -7.122], [0.013, 1.52, -7.083], [-3.092, 4.594, -7.081], [0.007, 4.627, -7.076], [-3.071, 1.546, -7.067], [-1.55, 7.71, -6.001], [1.546, 4.635, -5.99], [-1.543, 4.616, -5.989], [-1.534, 1.537, -5.983], [-4.617, 4.601, -5.98], [-4.62, 3.075, -4.895], [1.542, 3.081, -4.911], [1.539, 6.161, -4.896], [-1.536, 3.08, -4.902], [-1.545, 6.163, -4.913], [0.0, 6.157, -3.81], [-3.079, 3.079, -3.81], [-3.079, 6.157, -3.81], [0.0, 0.0, -3.81], [-0.0, 3.079, -3.81], [-3.079, 1.539, -2.721], [-3.079, 4.618, -2.721], [-3.079, 7.696, -2.721], [-0.0, 1.539, -2.721], [-0.0, 4.618, -2.721], [1.539, 4.618, -1.633], [-1.539, 1.539, -1.633], [-1.539, 4.618, -1.633], [-1.539, 7.696, -1.633], [-4.618, 4.618, -1.633], [1.539, 6.157, -0.544], [-1.539, 3.079, -0.544], [-1.539, 6.157, -0.544], [-4.618, 3.079, -0.544], [1.539, 3.079, -0.544], [-3.079, 6.157, 0.544], [0.0, 0.0, 0.544], [0.0, 3.079, 0.544], [-0.0, 6.157, 0.544], [-3.079, 3.079, 0.544], [-3.079, 7.696, 1.633], [-0.0, 1.539, 1.633], [-0.0, 4.618, 1.633], [-3.079, 1.539, 1.633], [-3.079, 4.618, 1.633], [-1.539, 4.618, 2.721], [-1.539, 7.696, 2.721], [-4.618, 4.618, 2.721], [1.539, 4.618, 2.721], [-1.539, 1.539, 2.721], [-1.539, 6.157, 3.81], [-4.618, 3.079, 3.81], [1.539, 3.079, 3.81], [1.539, 6.157, 3.81], [-1.539, 3.079, 3.81], [0.003, 3.08, 4.901], [0.006, 6.155, 4.895], [-3.076, 3.083, 4.896], [-3.084, 6.153, 4.9], [-0.004, -0.01, 4.89], [-0.006, 1.52, 5.972], [-3.085, 1.542, 5.984], [0.031, 4.63, 6.002], [-3.075, 4.618, 6.004], [-3.098, 7.69, 6.003], [-1.556, 7.686, 7.042], [-4.645, 4.608, 7.065], [-1.502, 4.633, 7.07], [-1.541, 1.525, 7.058], [1.548, 4.615, 7.148], [-1.462, 3.074, 8.086], [-4.666, 3.083, 8.171], [1.513, 3.022, 8.198], [-1.503, 6.172, 8.188], [1.521, 6.191, 8.221], [-3.01, 3.128, 9.061], [-3.093, 5.844, 9.234], [-0.015, 2.951, 9.364], [-0.073, 0.319, 9.372], [0.044, 6.105, 9.424], [-1.767, 7.682, 9.676], [-3.775, 7.587, 10.884], [-2.255, 4.332, 10.939], [-2.826, 2.11, 10.958], [0.077, 4.402, 11.123], [-0.216, 1.616, 11.365], [-1.504, 6.476, 11.427], [-4.498, 3.361, 11.825], [0.986, 6.405, 12.001], [-3.914, 5.648, 12.096], [-3.172, 8.314, 12.943], [-2.047, 3.697, 13.055], [-0.653, 7.856, 13.209], [0.234, 3.088, 13.244], [-2.224, 6.136, 13.58], [-1.278, 1.343, 13.782], [0.072, 5.422, 14.017], [-4.833, 4.029, 14.181], [-4.187, 6.617, 14.579], [2.438, 5.748, 15.052], [-2.882, 2.631, 15.007], [-2.37, 4.809, 15.291], [-1.756, 7.446, 15.56], [-0.437, 2.944, 15.633], [0.951, 6.998, 16.1], [-0.454, 5.265, 16.371], [-4.283, 5.298, 16.352], [-5.693, 3.592, 16.715], [1.837, 4.562, 17.058], [-3.004, 3.174, 17.263], [-2.378, 5.755, 17.557], [-1.875, 7.933, 17.871], [-1.078, 1.752, 17.837], [-0.616, 3.932, 18.16], [0.087, 6.495, 18.465], [-4.798, 5.175, 18.608], [2.751, 6.11, 19.033], [1.27, 4.426, 19.344], [-2.55, 4.444, 19.387], [-3.887, 2.662, 19.598]]}, "structure_relaxed_in_r2scan": {"lattice_angstrom": [[3.079, 6.157, 0.0], [-6.157, 3.079, 0.0], [1.02, -3.776, 35.925]], "species": ["Mn", "Mn", "Co", "Si", "Si", "Co", "Mn", "Co", "Mn", "Si", "Si", "Co", "Mn", "Mn", "Mn", "Si", "Si", "Si", "Si", "Si", "C", "C", "C", "C", "C", "Si", "Si", "Si", "Si", "Si", "C", "C", "C", "C", "C", "Si", "Si", "Si", "Si", "Si", "C", "C", "C", "C", "C", "Si", "Si", "Si", "Si", "Si", "C", "C", "C", "C", "C", "Si", "Si", "Si", "Si", "Si", "C", "C", "C", "C", "C", "Si", "Si", "Si", "Si", "Si", "C", "C", "C", "C", "C", "Si", "Si", "Si", "Si", "Si", "C", "C", "C", "C", "C", "Si", "Si", "Si", "Si", "Si", "C", "C", "C", "C", "C", "Si", "Si", "Si", "Si", "Si", "C", "C", "C", "C", "C", "Si", "Si", "Si", "Si", "Si", "Mn", "Si", "Si", "Co", "Co", "Mn", "Mn", "Si", "Si", "Co", "Mn", "Mn", "Co", "Si", "Si", "Co", "Mn", "Mn", "Co", "Si", "Si", "Co", "Mn", "Mn", "Co", "Si", "Si", "Co", "Mn", "Mn", "Co", "Si", "Si", "Co", "Mn", "Mn", "Co", "Si", "Si", "Co"], "cartesian_positions_angstrom": [[-6.318, 3.965, -14.976], [-1.84, 5.576, -14.865], [-1.359, 8.168, -14.457], [0.169, 4.068, -14.368], [-3.883, 4.239, -14.206], [0.511, 6.375, -13.915], [-1.916, 2.87, -13.594], [-5.318, 5.453, -12.885], [-3.802, 7.605, -13.129], [-1.435, 6.821, -12.633], [-0.973, 0.844, -12.45], [-2.786, 4.878, -12.272], [-0.223, 4.828, -12.225], [-4.837, 3.106, -12.293], [-0.227, 2.765, -10.878], [-1.987, 1.412, -10.24], [-4.231, 4.662, -10.462], [1.436, 4.663, -10.477], [-1.196, 7.661, -10.286], [-1.685, 4.686, -10.324], [-4.59, 3.119, -9.316], [1.516, 6.081, -9.225], [-4.62, 6.175, -9.335], [-1.544, 3.073, -9.236], [-1.544, 6.16, -9.191], [0.014, 0.006, -8.226], [-3.083, 3.081, -8.161], [-0.007, 6.114, -8.121], [-3.093, 6.187, -8.174], [0.005, 3.068, -8.158], [-3.081, 7.716, -7.093], [0.01, 1.528, -7.097], [-3.083, 4.63, -7.087], [-0.001, 4.586, -7.054], [-3.08, 1.533, -7.076], [-1.546, 7.698, -5.992], [1.546, 4.619, -5.986], [-1.545, 4.606, -5.982], [-1.537, 1.537, -5.995], [-4.617, 4.616, -5.991], [-4.617, 3.079, -4.902], [1.542, 3.077, -4.901], [1.542, 6.157, -4.902], [-1.541, 3.068, -4.898], [-1.54, 6.154, -4.906], [0.0, 6.157, -3.81], [-3.079, 3.079, -3.81], [-3.079, 6.157, -3.81], [0.0, 0.0, -3.81], [0.0, 3.079, -3.81], [-3.079, 1.539, -2.721], [-3.079, 4.618, -2.721], [-3.079, 7.696, -2.721], [0.0, 1.539, -2.721], [0.0, 4.618, -2.721], [1.539, 4.618, -1.633], [-1.539, 1.539, -1.633], [-1.539, 4.618, -1.633], [-1.539, 7.696, -1.633], [-4.618, 4.618, -1.633], [1.539, 6.157, -0.544], [-1.539, 3.079, -0.544], [-1.539, 6.157, -0.544], [-4.618, 3.079, -0.544], [1.539, 3.079, -0.544], [-3.079, 6.157, 0.544], [0.0, 0.0, 0.544], [0.0, 3.079, 0.544], [0.0, 6.157, 0.544], [-3.079, 3.079, 0.544], [-3.079, 7.696, 1.633], [0.0, 1.539, 1.633], [0.0, 4.618, 1.633], [-3.079, 1.539, 1.633], [-3.079, 4.618, 1.633], [-1.539, 4.618, 2.721], [-1.539, 7.696, 2.721], [-4.618, 4.618, 2.721], [1.539, 4.618, 2.721], [-1.539, 1.539, 2.721], [-1.539, 6.157, 3.81], [-4.618, 3.079, 3.81], [1.539, 3.079, 3.81], [1.539, 6.157, 3.81], [-1.539, 3.079, 3.81], [0.002, 3.084, 4.904], [-0.001, 6.156, 4.901], [-3.08, 3.08, 4.898], [-3.079, 6.164, 4.901], [0.001, -0.008, 4.9], [-0.017, 1.529, 5.973], [-3.098, 1.537, 5.984], [0.021, 4.626, 6.001], [-3.062, 4.625, 5.976], [-3.082, 7.697, 6.005], [-1.556, 7.689, 7.104], [-4.614, 4.625, 7.034], [-1.519, 4.623, 7.073], [-1.564, 1.528, 7.061], [1.553, 4.626, 7.13], [-1.532, 3.074, 8.1], [-4.632, 3.107, 8.16], [1.546, 3.042, 8.152], [-1.513, 6.147, 8.212], [1.497, 6.179, 8.216], [-3.055, 2.963, 9.159], [-3.079, 5.97, 9.242], [-0.016, 2.989, 9.257], [-0.054, 0.459, 9.216], [-0.002, 6.142, 9.461], [-2.271, 8.066, 10.64], [-4.156, 6.742, 11.358], [-2.393, 4.128, 11.065], [-2.873, 1.806, 11.07], [-0.081, 4.37, 11.035], [-0.001, 1.582, 11.551], [-1.41, 6.106, 11.95], [-4.229, 3.032, 12.43], [1.086, 6.163, 12.205], [-3.659, 5.143, 12.807], [-3.09, 7.846, 13.275], [-1.743, 3.275, 13.366], [-0.458, 7.421, 13.68], [0.55, 2.565, 13.835], [-1.995, 5.736, 14.194], [-0.956, 0.833, 14.167], [0.365, 5.008, 14.591], [-4.424, 3.574, 14.888], [-3.921, 6.195, 15.263], [2.712, 5.334, 15.618], [-2.42, 2.091, 15.446], [-1.96, 4.291, 15.866], [-1.395, 6.947, 16.267], [-0.067, 2.388, 16.329], [1.249, 6.574, 16.819], [-0.22, 4.846, 17.14], [-3.843, 4.768, 17.015], [-5.323, 3.055, 17.346], [2.143, 4.138, 17.774], [-2.639, 2.694, 17.928], [-2.11, 5.29, 18.376], [-1.638, 7.495, 18.702], [-0.631, 1.24, 18.548], [-0.176, 3.437, 18.907], [0.372, 6.034, 19.292], [-4.411, 4.614, 19.449], [3.048, 5.673, 19.852], [1.559, 3.983, 20.235], [-2.065, 3.869, 20.149], [-3.51, 2.153, 20.415]]}}], "notes_on_the_results": {"notes": ["in the cell the relaxation counts as settled only because its last two steps gained under 0.03 eV, so its energy could fall further", "the search could add or remove atoms at the chemical potentials given, as if from a reservoir, and the interface energy includes what that gained; had the two crystals been their only source, with pure elements left over, the same cells would give 3.20 J/m², or less if those elements reacted in turn", "the learned potential has this contact's own cell up to 6% from r²SCAN's, so its choice of cells is less sure", "the learned potential has no spin; in r²SCAN the moments were started parallel, and some may have turned over; no other start was tried, though another order may lie lower, and the real crystal may be antiferromagnetic or nonmagnetic"]}, "run_times": ["structure search with the learned potential PET-MAD, 2 runs (150 to 206 atoms): 640 to 2,205 s each on 16 vCPUs (AMD EPYC).", "r²SCAN relaxation in our DFT code, with no result: 9,904 s on 16 vCPUs (Intel Xeon).", "r²SCAN relaxation in our DFT code (150 atoms): 859 s on 16 vCPUs (Intel Xeon).", "r²SCAN relaxation of a contact's cell in our DFT code, 3 runs (150 atoms): 177 to 204 s each on 32 vCPUs (AMD EPYC).", "r²SCAN single point of a contact's cell in our DFT code (150 atoms): 97 s on 60 vCPUs (AMD EPYC).", "r²SCAN single point of the bulk semiconductor in our DFT code (2 atoms): 4 s on 16 vCPUs (Intel Xeon).", "r²SCAN single points of the bulk references in our DFT code, 4 runs (1 to 12 atoms): 6 to 165 s each on 8 vCPUs (Intel Xeon).", "r²SCAN single points of the bulk references in our DFT code, 2 runs (2 atoms): 4 to 8 s each on 16 vCPUs (AMD EPYC, Intel Xeon).", "r²SCAN relaxation of the bulk contact, strained and unstrained, in our DFT code (12 atoms): 662 s on 4 vCPUs (Intel Xeon)."]}